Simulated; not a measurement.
{"formula": "Y6C2O", "space_group": "C2/m", "property": "orbital make-up of the electronic states", "method": {"name": "r²SCAN+rVV10, with Löwdin's projections of the states", "program": "our DFT code", "known_error": "In our tests on 61 crystals, our DFT code and VASP agreed within 0.05 eV on a centre and 1 point on a share nine times in ten, but another choice of orbitals often changes a share by 10 to 60% of itself, and typically moves a centre by 0.1 eV, or by 0.3 for an early metal's d and 0.7 for a metal's p."}, "notes": ["Our DFT code projects the states on free atoms' orbitals, made orthogonal by Löwdin's method, and our own script averages over energy, so counts and shares are approximate.", "A shell's centre is the mean energy of the middle 80% of its filled states, over all its element's atoms, and its marks are the means around their 10% and 90% points. Its count includes its share of the bonds, so a formally empty shell has one too.", "What a shell has below the lowest energy that is counted, as in the 2s bands of N, O and F, is left out, so its count can be short.", "Energies are from the Fermi level, and states are counted down to −12 eV. A shell may have gaps between its marks, so its centre is a mean and needn't be a level. Weight in a distant band can pull a mark far out, and the centre too.", "Densities of states are of both spins, and are converged to about 5%, except beside narrow peaks and in dips. Those at the Fermi level are averaged over about 0.1 eV, so beside a steep edge they take in its tail.", "The rest of the states lies in shells that aren't named, such as most elements' outer s, or in no orbital, as between the atoms. Most metals' empty p shells aren't projected on, so their neighbours' counts and shares take in part of that weight.", "The d shell of Y is wide enough to take in part of the neighbours' states, so its weight in the filled states and at the Fermi level can be too high."], "values": {"filled_shells": {"Y 4d": {"electrons_per_atom": 1.9, "centre_eV": -1.85, "lower_mark_eV": -6.8, "upper_mark_eV": -0.2}, "C 2p": {"electrons_per_atom": 3.3, "centre_eV": -2.25, "lower_mark_eV": -3.2, "upper_mark_eV": -1.3}, "O 2p": {"electrons_per_atom": 4.9, "centre_eV": -5.85, "lower_mark_eV": -6.1, "upper_mark_eV": -5.3}}, "states_at_the_fermi_level_per_eV_per_atom": 0.55, "mean_states_per_eV_per_atom_in_ranges_from_the_fermi_level": {"−1.5 to 0 eV": 0.57, "−0.3 to 0 eV": 0.72, "0 to 0.3 eV": 0.65, "0 to 1.5 eV": 0.69}, "shares_at_the_fermi_level_percent": {"Y 4d": 89, "C 2p": 3, "the rest": 7}, "states_at_the_fermi_level_per_eV_per_atom_of_its_element": {"Y 4d": 0.73, "C 2p": 0.08, "O 2p": 0.021}}, "structure": {"cell": {"a": 15.654, "b": 3.576, "c": 7.243, "beta": 104.73}, "sites": [["Y", "4i", 0.1617, 0, 0.0953], ["Y", "4i", 0.17, 0, 0.5692], ["Y", "4i", 0.4954, 0, 0.7616], ["C", "4i", 0.3372, 0, 0.6737], ["O", "2a", 0, 0, 0]], "relaxed_in": "r²SCAN+rVV10", "starting_structure": "a calculated one from the Alexandria database"}, "ground_state": {"method": "r²SCAN+rVV10", "program": "our DFT code", "energy_above_hull_meV_per_atom": 54, "magnetic_order": "none"}, "notes_on_the_results": {"notes": ["Within 1.5 eV of the Fermi level the density of states, per eV and atom and averaged over about 0.1 eV, is highest (1.13) at +0.90 eV. It stays above half of that from +0.63 to +1.23 eV. Within 1.5 eV of the Fermi level it is lowest (0.25) at −1.40 eV."]}, "run_times": {"this_property": ["Our DFT code, r²SCAN+rVV10 single point with density of states (9 atoms, 500 k-points, 3,610-point k-mesh for the density of states): 59 s on 16 vCPUs (AMD EPYC)."]}}